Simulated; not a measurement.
{"series": "Guests making the same hops into vacancies of amorphous Mo₂C, in which only the guest changes", "guest": "La", "host": "amorphous Mo₂C", "what": "One La atom on a site of Mo, hopping into a vacancy of that site's element beside it. A real glass needn't diffuse by vacancies, which can close up, above all when it's warm.", "method": "Plane-wave PAW DFT in our DFT code, in neutral cells at the host's own lattice, with a Gaussian smearing of 0.1 eV and no vibrational terms. r²SCAN relaxed the atoms to about 0.025 eV/Å, and ran climbing-image elastic bands to 0.06, at the one k-point (¼, ¼, ¼) and without the program's default test that a top has only one unstable direction. Its energies are single points with a search for lower electronic states, on a shifted 2×2×2 mesh, with a smooth cutoff centred on 510 eV, and are extrapolated to no smearing. PBEsol and RPBE have the same structures, scaled to the host's volume in that functional, with no relaxation or search of their own, so a very low barrier can come out negative. They start from r²SCAN's state, or for a foreign guest from V to Ni afresh, with a moment on it.", "search": "The learned potential PET-MAD-S 1.6 tried 24 random vacancies, each with up to three of its nearest like atoms. 24 stayed open at both ends of a hop with a barrier, and each took its easiest such hop. r²SCAN ran 12 of them for the host's own atom, and these are among those that it confirmed. So they aren't a fair sample of all its sites, and probably favour that atom over a guest. A guest starts from that atom's band. The potential also relaxed three bowed paths for it, and r²SCAN ran the lowest that went another way, if that was about as low. Other neighbours' hops, and the vacancy's way back round the guest, weren't tried.", "definitions": "The substitution energy is that of exchanging a host atom for the guest, with both elements as reservoirs. It and the binding count from any lower state to which the host relaxed once its atom was put back (host_settled_by_eV). A vacancy's formation energy is against its own element too. The binding is positive where the guest makes the vacancy cheaper to form. The barrier is the path's top over its start. The activation over the host's own atom is the guest's barrier, less that atom's on the same hop and less the binding. An element's reference is its crystal, relaxed in each functional: double hexagonal close-packed La; body-centred cubic Mo. A rate is (kT/h) exp(−barrier/kT), with that prefactor assumed, for a guest that is already at the start. It ignores the hop back, and so is no rate of diffusion. Neighbours lie within 0.45 Å of the sum of the two covalent radii. Charges and volumes are Bader's, and are null where the program warned of unstable basins at or beside the guest, and for Be, whose charges proved erratic. Moments are Hirshfeld's, and in a host that is otherwise no magnet a small one on the cell alone may be an artefact. atoms_near lists those within 3.6 Å of the guest, by their x, y and z from it in Å. band is at the one k-point, and gives each image's distance of the guest from its start in Å, and its energy in eV. Of the other bands, an unfinished one was usually stopped as too high, so its top is no saddle, and one to no well ends under 0.05 eV below its top. band's_warnings are the program's own codes. estimated_change_at_a_relaxed_volume_eV comes from the pressures and the bulk modulus, and isn't included in any value.", "lab_check": "This sort of host hasn't been checked. In metallic glasses, changes between guests in the main method's mean activation over the host's own atom missed those in measured activation energies of diffusion by 105% of their size.", "known_errors": "Sites differ, and one guest's barriers in one host scatter by a median 60% of their mean. A missed path leaves a barrier too high. Twice as many bowed paths from another seed moved 48 barriers by a mean of 0.000 eV (0.0% of their mean size). Going from the one k-point to the mesh moved 1309 barriers of voids and vacancies by a mean of 0.05 eV (5% of their mean size), and a 3×3×3 mesh then moved 16 voids' barriers by a mean of 0.02 eV (1% of their mean size). VASP's r²SCAN, on the same structures, differed from 23 barriers by a mean of 0.005 eV (0.5% of their mean size). The test of a top's order left 13 voids' barriers unchanged, 12 of them in metallic glasses. Three more, in trial cells of nitrides, gave no comparison, as the repeat found a lower start. No larger cell was tried.", "the_host": {"cells": "3 periodic cells with no surface, chosen from four or five for a low energy and no strong Bragg peak, though so small a cell can be partly ordered or demixed. Learned potentials quenched them from the melt (NEP89, under 1 GPa, at about 40 and 200 K/ps). The learned PET-MAD-S 1.6 annealed each briefly and kept whichever of 470 or more local disturbances, swaps of unlike atoms among them, lowered it, and r²SCAN relaxed it to about zero stress. Such a glass can still settle further, and a deposited film can be more porous, less pure or crystalline.", "atoms_in_a_cell": {"C": 36, "Mo": 72}, "in_r²SCAN_without_spin": {"density_g_cm3": 9.02, "one_cell's_rough_bulk_modulus_GPa": 280, "states_at_the_Fermi_level_per_eV_and_atom": 0.53, "mean_Bader_charges_e": {"C": -1.48, "Mo": 0.74}}}, "over_the_hops": {"on_Mo_sites": {"substitution_energy_eV": {"count": 4, "mean": {"r²SCAN": 2.37, "PBEsol": 2.29, "RPBE": 2.38}, "r²SCAN's_range": [1.51, 2.83], "r²SCAN's_standard_error": 0.29, "methods'_agreement_beyond_0.05_eV": {"on_each_member's_sign": {"agree": 4, "disagree": 0}, "on_each_pair's_order": {"agree": 5, "disagree": 1}}}, "binding_to_the_vacancy_eV": {"count": 1, "mean": {"r²SCAN": 1.27, "PBEsol": 1.2, "RPBE": 1.21}, "methods'_agreement_beyond_0.05_eV": {"on_each_member's_sign": {"agree": 1, "disagree": 0}}}, "barrier_eV": {"count": 1, "mean": {"r²SCAN": 0.15, "PBEsol": 0.25, "RPBE": 0.15}, "methods'_agreement_beyond_0.05_eV": {"on_each_member's_sign": {"agree": 1, "disagree": 0}}}, "activation_over_the_host's_own_atom_eV": {"count": 1, "mean": {"r²SCAN": -1.88, "PBEsol": -1.66, "RPBE": -1.66}, "methods'_agreement_beyond_0.05_eV": {"on_each_member's_sign": {"agree": 1, "disagree": 0}}}}}, "hops": [{"hop": 1, "cell": 1, "between_sites_of": "Mo", "no_barrier": "From both sites the guest relaxed to within 1 Å of one place, so it makes no hop between them.", "no_binding": "The guest's places with and without the vacancy are 2.2 Å apart, so the difference between two sites would count as binding.", "doubts": ["At the start, the guest lies over 1 Å from its place in the hop of the host's own atom."], "substitution_energy_eV": {"r²SCAN": 2.62, "PBEsol": 2.38, "RPBE": 2.59}, "barrier_of_the_host's_own_atom_eV": {"r²SCAN": 0.32, "PBEsol": 0.25, "RPBE": 0.34}, "vacancy's_formation_energy_with_no_guest_eV": {"r²SCAN": 1.56, "PBEsol": 1.97, "RPBE": 1.5}, "in_r²SCAN": {"with_no_vacancy": {"distance_from_the_site_Å": 0.4, "neighbours": {"C": {"count": 2, "shortest_Å": 2.55, "mean_Å": 2.64}, "Mo": {"count": 13, "shortest_Å": 2.64, "mean_Å": 3.18}}, "charge_e": 0.68, "volume_Å³": 18.5, "moment_μB": 0.0}, "at_the_start": {"neighbours": {"C": {"count": 5, "shortest_Å": 2.44, "mean_Å": 2.76}, "Mo": {"count": 15, "shortest_Å": 2.7, "mean_Å": 3.35}}, "charge_e": 1.36, "volume_Å³": 18.4, "moment_μB": 0.0, "atoms_near": "C 2.10 -0.03 1.23; C -0.42 1.91 -1.64; Mo -1.51 -1.87 1.24; C -1.84 1.66 1.19; C -1.18 -2.39 -0.94; Mo 1.15 0.82 -2.69; Mo -0.47 -1.53 -2.79; Mo -1.89 0.85 -2.50; C -0.18 -1.46 2.90; Mo 0.86 3.10 -0.57; Mo 3.05 1.12 -0.59; Mo 1.66 -2.24 1.83; Mo 1.14 0.20 3.17; Mo -1.74 0.42 2.88; Mo -3.37 0.37 0.62; Mo -1.96 2.89 -0.43; Mo 2.28 2.08 1.70; Mo -0.42 2.82 2.13"}}}, {"hop": 2, "cell": 1, "between_sites_of": "Mo", "no_barrier": "The guest hardly rests at its start, as its path rises by under 0.05 eV, on the band or in the single points.", "no_binding": "The pair falls from its start with hardly any barrier, so that is no resting place.", "substitution_energy_eV": {"r²SCAN": 2.51, "PBEsol": 2.56, "RPBE": 2.57}, "barrier_of_the_host's_own_atom_eV": {"r²SCAN": 1.57, "PBEsol": 1.57, "RPBE": 1.57}, "vacancy's_formation_energy_with_no_guest_eV": {"r²SCAN": 2.3, "PBEsol": 2.8, "RPBE": 2.22}, "in_r²SCAN": {"with_no_vacancy": {"distance_from_the_site_Å": 0.3, "neighbours": {"C": {"count": 5, "shortest_Å": 2.46, "mean_Å": 2.74}, "Mo": {"count": 13, "shortest_Å": 2.8, "mean_Å": 3.17}}, "charge_e": 1.08, "volume_Å³": 17.3, "moment_μB": 0.0}, "at_the_start": {"neighbours": {"C": {"count": 5, "shortest_Å": 2.44, "mean_Å": 2.79}, "Mo": {"count": 14, "shortest_Å": 2.88, "mean_Å": 3.41}}, "charge_e": 1.3, "volume_Å³": 19.2, "moment_μB": 0.0, "atoms_near": "C -0.97 2.19 0.45; C -0.73 -1.44 -2.05; C -1.08 -0.33 2.45; Mo 1.14 2.49 0.90; Mo 2.89 0.20 0.22; Mo -0.87 -2.79 -0.49; C 2.01 -0.20 2.28; Mo -2.66 -0.60 -1.36; Mo -2.84 -0.32 1.28; C 2.31 1.99 -0.75; Mo 1.69 -1.67 -2.12; Mo 1.86 -2.70 0.32; Mo -1.42 2.12 2.38; Mo 0.70 -1.84 2.98; Mo 0.54 0.83 3.44; C 0.07 -3.27 1.48"}}}, {"hop": 3, "cell": 2, "between_sites_of": "Mo", "no_barrier": "From both sites the guest relaxed to within 1 Å of one place, so it makes no hop between them.", "no_binding": "The guest's places with and without the vacancy are 1.4 Å apart, so the difference between two sites might count as binding.", "doubts": ["At the start, the guest lies over 1 Å from its place in the hop of the host's own atom."], "substitution_energy_eV": {"r²SCAN": 1.51, "PBEsol": 1.53, "RPBE": 1.58}, "barrier_of_the_host's_own_atom_eV": {"r²SCAN": 0.85, "PBEsol": 0.68, "RPBE": 0.78}, "vacancy's_formation_energy_with_no_guest_eV": {"r²SCAN": 2.46, "PBEsol": 2.88, "RPBE": 2.36}, "in_r²SCAN": {"with_no_vacancy": {"distance_from_the_site_Å": 0.3, "neighbours": {"C": {"count": 4, "shortest_Å": 2.5, "mean_Å": 2.79}, "Mo": {"count": 13, "shortest_Å": 2.73, "mean_Å": 3.21}}, "charge_e": 1.02, "volume_Å³": 18.2, "moment_μB": 0.0}, "at_the_start": {"neighbours": {"C": {"count": 5, "shortest_Å": 2.69, "mean_Å": 2.88}, "Mo": {"count": 13, "shortest_Å": 2.83, "mean_Å": 3.38}}, "charge_e": 1.34, "volume_Å³": 19.7, "moment_μB": 0.0, "atoms_near": "C -2.65 0.19 -0.39; Mo -1.67 1.65 -1.58; C 0.05 -2.54 -1.32; Mo 2.67 -0.85 0.65; C -1.20 -0.16 -2.62; C 0.57 2.07 -1.94; Mo 2.50 1.07 -1.46; C 2.65 1.31 0.90; Mo -0.76 -0.97 2.86; Mo -2.60 0.85 1.53; Mo 0.51 -3.04 0.72; Mo 1.88 -1.85 -2.03; C 0.05 1.06 3.30; Mo 0.52 0.67 -3.44; Mo 1.98 0.47 2.90"}}}, {"hop": 4, "cell": 3, "between_sites_of": "Mo", "barrier_eV": {"r²SCAN": 0.15, "PBEsol": 0.25, "RPBE": 0.15}, "end_over_start_eV": {"r²SCAN": -0.13, "PBEsol": -0.16, "RPBE": -0.17}, "substitution_energy_eV": {"r²SCAN": 2.83, "PBEsol": 2.68, "RPBE": 2.77}, "binding_to_the_vacancy_eV": {"r²SCAN": 1.27, "PBEsol": 1.2, "RPBE": 1.21}, "activation_over_the_host's_own_atom_eV": {"r²SCAN": -1.88, "PBEsol": -1.66, "RPBE": -1.66}, "barrier_of_the_host's_own_atom_eV": {"r²SCAN": 0.75, "PBEsol": 0.71, "RPBE": 0.61}, "vacancy's_formation_energy_with_no_guest_eV": {"r²SCAN": 1.33, "PBEsol": 1.71, "RPBE": 1.27}, "log10_of_the_hop's_rate_per_s": {"100 °C": {"r²SCAN": 10.9, "PBEsol": 9.5, "RPBE": 10.8, "spread": 1.4}, "400 °C": {"r²SCAN": 12.0, "PBEsol": 11.3, "RPBE": 12.0, "spread": 0.7}}, "in_r²SCAN": {"with_no_vacancy": {"distance_from_the_site_Å": 0.1, "neighbours": {"C": {"count": 3, "shortest_Å": 2.46, "mean_Å": 2.56}, "Mo": {"count": 12, "shortest_Å": 2.58, "mean_Å": 3.06}}, "charge_e": 0.77, "volume_Å³": 17.2, "moment_μB": 0.0}, "at_the_start": {"neighbours": {"C": {"count": 3, "shortest_Å": 2.33, "mean_Å": 2.5}, "Mo": {"count": 15, "shortest_Å": 2.53, "mean_Å": 3.36}}, "charge_e": 1.16, "volume_Å³": 18.3, "moment_μB": 0.0, "atoms_near": "C 0.26 2.32 0.03; C -1.55 0.33 1.92; Mo 0.87 -2.37 0.11; C 1.67 -1.22 -1.72; Mo 2.66 0.39 -0.81; Mo -1.10 2.26 -1.68; Mo -3.05 0.20 0.42; Mo -1.57 -1.74 2.03; Mo -1.36 2.43 1.75; Mo 1.00 0.29 -3.21; Mo -1.97 -0.24 -2.73; Mo -2.16 -2.45 -0.92; Mo 0.05 -2.27 -2.57; Mo 1.99 2.62 1.19"}, "at_the_top": {"neighbours": {"C": {"count": 3, "shortest_Å": 2.38, "mean_Å": 2.51}, "Mo": {"count": 14, "shortest_Å": 2.62, "mean_Å": 3.35}}, "charge_e": 1.22, "volume_Å³": 18.8, "moment_μB": 0.0, "atoms_near": "C 0.55 2.26 -0.50; C -1.68 0.39 1.73; Mo 0.70 -2.50 -0.30; C 1.54 -1.10 -1.93; Mo 2.51 0.58 -1.10; Mo -1.66 -1.70 1.80; Mo -3.10 0.27 0.18; Mo -1.05 2.27 -1.97; C 0.06 -2.90 1.68; Mo -1.56 2.49 1.63; Mo 3.07 -1.14 1.19; Mo 2.00 2.70 0.93; Mo -2.27 -2.40 -1.17; Mo -2.03 -0.19 -2.93; Mo -0.02 -2.19 -2.84"}, "moving_most_across_the_top": "C, 2.4 Å from the guest", "at_the_end": {"neighbours": {"C": {"count": 5, "shortest_Å": 2.44, "mean_Å": 2.77}, "Mo": {"count": 14, "shortest_Å": 2.83, "mean_Å": 3.34}}, "charge_e": 1.15, "volume_Å³": 18.5, "moment_μB": 0.0}, "jump_Å": 1.8, "neighbours_left_behind": 6, "other_atoms_that_moved_over_1_Å": [], "band": [[0.0, 0.0], [0.2, 0.09], [0.2, 0.13], [0.4, 0.01], [0.9, 0.12], [1.5, -0.07], [1.8, -0.26]], "moved_with_spin": false, "rise_in_the_cell's_pressure_from_start_to_top_GPa": 0.48, "estimated_change_at_a_relaxed_volume_eV": {"barrier": -0.03}}}], "run_times": ["r²SCAN relaxations and elastic bands in our DFT code, for a hop into a vacancy, 4 runs (107 atoms): 26 to 34 s each on one H200.", "searches for lower electronic states, and single points in r²SCAN, PBEsol and RPBE, in our DFT code, 5 runs (107 to 108 atoms): 27 to 96 s each on one H200.", "a search for paths on the learned potential PET-MAD-S 1.6, 4 runs (107 atoms): 30 to 396 s each on 4 vCPUs (AMD EPYC, Intel Xeon).", "r²SCAN relaxations and elastic bands in our DFT code, for a hop into a vacancy, 4 runs (107 atoms): 15 to 38 s each on one H100.", "searches for lower electronic states, and single points in r²SCAN, PBEsol and RPBE, in our DFT code, 10 runs (107 to 108 atoms): 29 to 83 s each on one H100.", "r²SCAN relaxations in our DFT code, of a guest on the host's site, 4 runs (108 atoms): 164 to 285 s each on 8 vCPUs (AMD EPYC 9755).", "r²SCAN relaxation of an element's crystal in our DFT code, 2 runs (1 to 4 atoms): 9 to 338 s each on 8 vCPUs (AMD EPYC).", "PBEsol relaxation of an element's crystal in our DFT code, 2 runs (1 to 4 atoms): 7 to 19 s each on 8 vCPUs (AMD EPYC).", "RPBE relaxation of an element's crystal in our DFT code, 2 runs (1 to 4 atoms): 6 to 20 s each on 8 vCPUs (AMD EPYC)."]}